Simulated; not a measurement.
{"formula": "Ti3Ru4Zn", "space_group": "P4/mmm", "property": "Mössbauer parameters", "of": {"nucleus": "99Ru"}, "method": {"name": "r²SCAN", "program": "dft", "known_error": "In our tests its isomer shifts missed 11 measured ones by 0.06 mm/s on average, of a range of 1.9."}, "notes": ["The parameters are for atoms at rest. Velocities are for the γ ray of 89.4 keV. The coupling is eQVzz, for the excited level's tabulated quadrupole moment Q of +231 mb (Stone, IAEA, INDC(NDS)-0833, 2021). A site's number counts its element's sites in the structure's order.", "The isomer shift is against Ru metal, from the density at the nucleus by a straight line that is fitted to the measured shifts of 11 sites. Four of those are complex ions, which we calculated in salts of our own choice. We haven't compared this nucleus's calculated couplings with measured ones."], "structure": {"cell": {"a": 3.065, "c": 12.042}, "sites": [["Ti", "1a", 0, 0, 0], ["Ti", "2g", 0, 0, 0.2584], ["Ru", "2h", 0.5, 0.5, 0.1254], ["Ru", "2h", 0.5, 0.5, 0.3749], ["Zn", "1b", 0, 0, 0.5]], "relaxed_in": "r²SCAN", "starting_structure": "a calculated one from the Alexandria database"}, "values": {"sites": {"Ru1": {"isomer_shift_mm_per_s": 0.02, "quadrupole_coupling_mm_per_s": 0.08, "Vzz_1e21_V_per_m2": 1.05, "asymmetry": 0, "Vzz_axis": "along c"}, "Ru2": {"isomer_shift_mm_per_s": -0.24, "quadrupole_coupling_mm_per_s": -0.08, "Vzz_1e21_V_per_m2": -1.09, "asymmetry": 0, "Vzz_axis": "along c"}}, "mean_isomer_shift_mm_per_s": -0.11}, "ground_state": {"method": "r²SCAN", "program": "dft", "energy_above_hull_meV_per_atom": 8, "magnetic_order": "none"}, "notes_on_the_results": {"notes": ["By Löwdin's projections, Ru1's d orbitals hold 7.45 electrons, and dxy + dx²−y² − (dxz + dyz)/2 − dz² is +0.01, with z along the axis of Vzz; Ru2's d orbitals hold 7.62 electrons, and dxy + dx²−y² − (dxz + dyz)/2 − dz² is −0.04, with z along the axis of Vzz. These counts move charge from anions to cations, so they compare only between sites with like neighbours, and to about 0.03 electron. A positive imbalance makes Vzz more positive, but uneven p orbitals, which aren't counted, often outweigh it."]}, "run_times": {"this_property": ["r²SCAN single point with electric field gradients (8 atoms, 3,528 k-points): 19 s on 16 vCPUs (Intel Xeon).", "r²SCAN single point with electric field gradients (8 atoms, 1,734 k-points): 42 s on 4 vCPUs (Intel Xeon).", "r²SCAN single point (8 atoms, 768 k-points): 40 s on 4 vCPUs (Intel Xeon).", "Together these used 11 vCPU-minutes."]}}